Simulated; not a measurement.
{"material": "amorphous Ti₅₀La₂₆Si₂₄ oxide", "nominal_atomic_percent": {"La": 9.06, "O": 65.16, "Si": 8.36, "Ti": 17.42}, "how_its_cells_were_made": "The learned potential PET-MAD-S 1.6 cooled 6 melts of about 100 atoms (starting temperature 3500 to 3900 K) at 78 to 85 K/ps, with its pressure corrected to DFT's, to 45% of their starting temperature, and then to 300 K in a few ps. VASP, in r²SCAN+rVV10 without spin, then relaxed each glass's atoms and volume at 0 K. Springs kept the hot anions from pairing. So fast a quench leaves more disorder than a real glass has, and the composition may really crystallise or unmix.", "cell": "Number 3 of 6. One cell's values scatter about the glass's.", "atoms_in_the_cell": {"La": 10, "O": 67, "Si": 8, "Ti": 18}, "structure": {"method": "A learned potential's quench, last relaxed in r²SCAN+rVV10 by our DFT code.", "cubic_cell_side_angstrom": 10.906, "positions_angstrom": {"La": [[3.79, 3.75, 5.19], [7.71, 9.66, 3.29], [10.27, 1.86, 9.15], [4.49, 5.19, 0.78], [3.71, 8.93, 1.61], [8.29, 9.48, 6.81], [6.02, 0.25, 10.01], [1.17, 0.94, 4.24], [4.29, 10.11, 5.53], [8.28, 4.83, 6.01]], "O": [[1.44, 7.28, 1.43], [2.19, 5.55, 4.81], [5.95, 5.76, 3.69], [0.48, 9.77, 5.56], [2.35, 0.36, 6.68], [2.57, 4.38, 10.54], [9.03, 3.53, 1.71], [1.42, 2.94, 8.65], [0.42, 7.32, 6.29], [8.46, 5.19, 3.65], [0.8, 6.24, 9.5], [1.98, 1.82, 0.56], [0.65, 2.98, 2.73], [4.59, 1.84, 6.49], [3.24, 2.1, 3.82], [6.85, 4.77, 1.5], [1.55, 2.85, 5.9], [9.27, 5.71, 7.85], [4.54, 6.28, 5.67], [4.83, 8.45, 7.33], [7.21, 7.17, 6.59], [2.77, 8.3, 5.61], [10.31, 0.01, 7.68], [10.87, 3.71, 0.0], [5.3, 2.68, 2.15], [9.8, 8.32, 8.39], [1.77, 9.85, 0.4], [3.14, 7.27, 10.56], [7.66, 1.51, 2.97], [9.5, 5.96, 0.68], [9.82, 10.7, 10.68], [4.19, 0.36, 0.95], [6.67, 9.55, 1.13], [0.63, 7.68, 3.7], [5.61, 8.41, 4.2], [9.24, 8.33, 4.91], [6.4, 4.8, 7.53], [6.77, 2.1, 8.19], [0.12, 5.48, 2.6], [3.1, 6.43, 7.95], [7.6, 7.27, 2.22], [1.0, 5.08, 7.26], [7.04, 2.36, 5.55], [2.6, 4.65, 2.2], [6.32, 10.88, 6.76], [8.49, 3.99, 9.97], [5.46, 3.9, 10.06], [9.43, 2.58, 4.47], [10.84, 0.32, 2.43], [3.47, 3.77, 7.68], [4.15, 9.63, 9.91], [5.46, 6.88, 9.16], [5.56, 0.24, 3.74], [3.69, 6.95, 3.13], [7.85, 10.07, 9.05], [7.22, 1.87, 0.18], [5.42, 7.31, 0.93], [10.0, 3.14, 7.16], [9.71, 8.87, 2.14], [10.61, 8.25, 0.03], [1.53, 0.49, 9.02], [7.86, 7.79, 10.51], [8.5, 0.16, 5.02], [10.58, 4.65, 5.12], [3.04, 10.5, 3.32], [3.89, 1.35, 9.22], [1.7, 8.72, 8.62]], "Si": [[9.41, 4.39, 0.35], [8.15, 1.63, 4.51], [0.34, 3.83, 6.38], [6.16, 1.57, 6.76], [6.87, 7.96, 0.85], [10.85, 8.31, 5.02], [4.94, 6.95, 4.2], [7.28, 5.74, 2.72]], "Ti": [[4.06, 8.04, 8.98], [10.85, 10.08, 1.14], [2.79, 1.9, 7.86], [1.03, 10.19, 7.53], [2.38, 6.77, 6.26], [6.81, 3.81, 9.05], [7.08, 2.75, 1.67], [2.27, 4.67, 8.73], [9.06, 9.04, 9.9], [10.48, 7.2, 1.73], [1.51, 3.49, 1.05], [4.34, 1.07, 2.76], [5.71, 6.68, 7.3], [1.43, 7.8, 10.26], [1.86, 6.14, 3.1], [10.67, 6.64, 7.99], [10.15, 3.95, 3.33], [2.76, 0.44, 10.51]]}}, "density": {"method": "The volume that VASP's r²SCAN+rVV10 gave after the learned potential's quench.", "known_error": "It was 4% from the measured density (root mean square) in 45 oxide glasses and dense films.", "g_per_cm3": 4.54}, "thermal_conductivity": {"method": "Calculated by the harmonic theory of Allen and Feldman, in r²SCAN+rVV10 without spin, by our plane-wave PAW DFT code. That relaxed the cell's atoms again at its volume, to 0.003 eV/Å, and found its force constants by perturbation theory, at 500 eV and Γ. They were interpolated to 4×4×4 wavevectors, with the long-ranged forces of the Born charges. A mode's diffusivity sums its couplings to the others by the heat flux, and we gave that sum's delta function a Gaussian's standard deviation of 1.1 meV, which is four spacings of the lower half of the modes. The modes have Bose–Einstein statistics, and the structure is frozen at every temperature. Anharmonicity, the long free paths of sound waves, any electrons' heat and a film's interfaces are left out.", "known_error": "It usually reads low, and it failed its check on films. For about 55 bulk oxide glasses at room temperature, it gave a median 0.8 of the measured value, and 0.65 to 1.1 for eight in ten. About a quarter of those were measured as diffusivities, which we multiplied by our own heat capacities. For 19 oxide and nitride films the median was 0.8 too, but that range was 0.5 to 1.6, and it predicted the changes between one laboratory's films no better than assuming none. In–Zn and In–Ga–Zn oxides read 0.45 to 0.75, and no oxide of Hf or Zr could be checked. Other temperatures are nearly unchecked, and the cold values can be much lower still, as Si₃N₄'s was at 100 K.", "cautions": ["Some of these results are doubtful; see the notes after them."], "at_300_k_w_per_m_k": 0.88, "along_x_y_and_z_at_300_k_w_per_m_k": [0.857, 0.874, 0.91], "by_temperature_w_per_m_k": {"100 K": 0.425, "150 K": 0.597, "200 K": 0.723, "250 K": 0.814, "300 K": 0.88, "400 K": 0.966, "500 K": 1.02, "600 K": 1.05}, "notes_on_the_results": {"cautions": ["In this cell, some interpolated modes away from Γ are imaginary, and are left out."]}}, "dielectric_response": {"method": "Perturbation theory in r²SCAN+rVV10 by our DFT code, on a shifted 2×2×2 mesh, with the ions' part from the harmonic modes at Γ. One soft mode can dominate that part in a cell.", "known_error": "These weren't themselves checked against measurements. In 356 oxide cells both constants were a median 2% above those of a method in VASP, whose static constant erred by about 25% against measured oxides. That one was 1.6 to 1.8 times too high for five of nine films with much La or Zr, and only 0.4 to 0.6 of the four highest measured constants, those of Nb₂O₅, SrTa₂O₆, LaLuO₃ and a bismuth borate.", "electronic_dielectric_constant": 4.3, "static_dielectric_constant": 67.6, "mean_born_charges_e": {"La": 4.42, "O": -2.34, "Si": 3.66, "Ti": 4.61}}, "run_times": ["r²SCAN+rVV10 relaxation, perturbation theory with a field and Allen–Feldman sums in our DFT code (103 atoms): 753 s on 16 vCPUs (Intel Xeon)."]}